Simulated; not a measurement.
{"formula": "La2NiHfS5", "space_group": "Cmc2_1", "property": "band gap", "method": {"name": "HSE06, without phonons or spin–orbit coupling, but for the values that name the coupling", "program": "dft", "known_error": "In our tests on eight compounds of Cr, Fe, Co or Ni without moments, HSE06's gap was always wider than the measured one, by 0.5 to 2.3 eV, about as much as it lay above plain r²SCAN's."}, "notes": ["The change that spin–orbit coupling makes to the gap is from HSE06 made self-consistent with it."], "caution": "The crystal's structure or ground state is in some doubt; see the notes after the results.", "structure": {"cell": {"a": 3.837, "b": 16.47, "c": 11.757}, "sites": [["La", "4a", 0, 0.1182, 0], ["La", "4a", 0, 0.1187, 0.3618], ["Ni", "4a", 0, 0.4315, 0.0963], ["Hf", "4a", 0, 0.1785, 0.6814], ["S", "4a", 0, 0.0309, 0.6911], ["S", "4a", 0, 0.3052, 0.0332], ["S", "4a", 0, 0.3026, 0.3346], ["S", "4a", 0, 0.3409, 0.6813], ["S", "4a", 0, 0.5001, 0.9326]], "relaxed_in": "r²SCAN", "starting_structure": "a calculated one from the Alexandria database"}, "values": {"band_gap_eV": 0.43, "gap_type": "direct", "valence_top_at": "Γ", "conduction_bottom_at": "Γ", "least_direct_gap_eV": 0.43, "band_gap_with_spin_orbit_eV": 0.44, "least_direct_gap_with_spin_orbit_eV": 0.44}, "ground_state": {"method": "r²SCAN", "program": "dft", "energy_above_hull_meV_per_atom": 50, "band_gap_eV": 0.0, "band_gap_with_spin_orbit_eV": 0.0, "magnetic_order": "none"}, "notes_on_the_results": {"notes": ["The remaining notes are on the crystal's structure and ground state.", "The ground state's bands, in r²SCAN, touch or overlap only slightly, and that functional can close a real gap."]}, "run_times": {"this_property": ["HSE06 single point with band energies, 2 runs (18 atoms, 81 k-points): 54 s (bands at 5 k-points) and 63 s (bands at 8 k-points) on 32 vCPUs.", "HSE06 single point with band energies, 4 runs (18 atoms): from 18 s (10 k-points, bands at 4 k-points) to 99 s (60 k-points, bands at 5 k-points) on 16 vCPUs (AMD EPYC), summing to 4.0 min.", "HSE06 single point (18 atoms, 81 k-points): 45 s on 32 vCPUs (AMD EPYC).", "HSE06 single point, 2 runs (18 atoms): 18 s (10 k-points) and 53 s (60 k-points) on 16 vCPUs (AMD EPYC).", "HSE06+SOC single point with band energies, 2 runs (18 atoms, 60 k-points): 11 min (bands at 2 k-points) and 12 min (bands at 5 k-points) on 16 vCPUs (AMD EPYC).", "Together these used 8.8 vCPU-hours."]}}